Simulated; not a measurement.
{"formula": "K3Np2PuS6", "space_group": "C2/m", "property": "relaxed structure and formation energy", "method": {"name": "r²SCAN+rVV10", "program": "dft", "known_error": "On compounds of Pa to Cm in our tests, with or without rVV10, it missed over 50 measured formation enthalpies by 0.07 to 0.08 eV per atom and 147 volumes by 2.2% on average."}, "notes": ["A learned potential took the relaxation's first steps, and DFT finished it. No distortion of lower symmetry was looked for, except any that an order of spins or orbitals brings, so the crystal may be unstable against one.", "The values with spin–orbit coupling rest on a further run, with no atom moved and the spins started along c. All the others leave it out. With Pa to Cm we haven't tested the coupling's effect on the formation energy against measurement, and it can differ much between functionals and between programs.", "The hull is built from a list of measured and predicted phases of these elements, in the same method. Most of those were relaxed by a learned potential and then loosely by DFT, which in a few left the potential's cell as it was.", "In our tests the cohesive energies of Th to Cm missed by up to 1 eV per atom.", "The density takes Pu's mass number as 244.", "A label such as K1 counts that element's sites, in the structure's order.", "The formation energy is relative to bcc K, α-Np, distorted δ-Pu (not its usual form, antiferromagnetic in r²SCAN+rVV10, unlike the real metal) and orthorhombic S₈.", "Our list of phases has no other structure of this formula, so none was compared.", "A partly filled 5f shell has several states in r²SCAN, and a calculation can end in one that is up to 0.1 eV per atom above the lowest, with another gap and another ranking of the magnetic orders.", "The moments on neptunium and plutonium are the spins alone, without the orbital moment, which opposes the spin and is usually as large or larger. The real moments on neptunium and plutonium, and their order, may be quite different, or they may vanish. With five 5f electrons plutonium's real moment is about 1 μB at most, and with six it is zero, so a larger spin here doesn't mean a larger real moment.", "Neptunium and plutonium have no stable isotopes, so this crystal is radioactive.", "With spin–orbit coupling a gap in r²SCAN+rVV10 is usually too narrow, so it needn't be nearer the real one than the gap without.", "r²SCAN+rVV10 can choose the wrong magnetic order, or give one to a crystal that really has none."], "caution": "Some of these results are doubtful; see the notes after them.", "values": {"formation_energy_eV_per_atom": -1.96, "energy_above_hull_meV_per_atom": 0, "cohesive_energy_eV_per_atom": 4.86, "band_gap_eV": 0.65, "gap_is_direct": false, "least_direct_gap_eV": 0.74, "density_g_per_cm3": 5.29, "volume_Å3_per_atom": 26.89, "magnetic_order": "ferromagnetic", "kind_of_order_is_decided_in_this_method": false, "net_moment_μB_per_formula_unit": 13.0, "formation_energy_with_spin_orbit_eV_per_atom": -1.922, "band_gap_with_spin_orbit_eV": 0.53, "dimensions_of_bonding": 3, "is_polar": false, "nearest_neighbours_Å": {"Np–S": 2.82, "Pu–S": 2.82, "K–S": 3.19}, "neighbours": {"K1": "6 S (4 at 3.19 and 2 at 3.20 Å) [KS₆ octahedron, angles 81 to 99°]", "K2": "6 S (2 at 3.19 and 4 at 3.20 Å) [KS₆ octahedron, angles 81 to 99°]", "Np": "6 S (4 at 2.82 and 2 at 2.83 Å) [NpS₆ octahedron, angles 86 to 94°]", "Pu": "6 S (4 at 2.82 and 2 at 2.83 Å) [PuS₆ octahedron, angles 86 to 94°]", "S1": "2 Np at 2.82 Å, 1 Pu at 2.83 Å and 3 K (2 at 3.19 and 1 at 3.20 Å)", "S2": "1 Pu at 2.82 Å, 2 Np at 2.82 and 2.83 Å and 3 K (1 at 3.19 and 2 at 3.20 Å)"}, "lowest_mixture_of_other_formulas": [{"formula": "KNpS2", "space_group": "R-3m", "share_of_atoms": 0.667, "formation_energy_eV_per_atom": -1.941, "structure_is_from": "Alexandria"}, {"formula": "KPuS2", "space_group": "R-3m", "share_of_atoms": 0.333, "formation_energy_eV_per_atom": -1.972, "structure_is_by_analogy": true}], "energy_above_that_mixture_meV_per_atom": -9}, "structure": {"cell": {"a": 7.175, "b": 12.407, "c": 7.635, "beta": 108.3}, "sites": [["K", "2a", 0, 0, 0], ["K", "4g", 0, 0.3333, 0], ["Np", "4h", 0, 0.1665, 0.5], ["Pu", "2d", 0, 0.5, 0.5], ["S", "4i", 0.2358, 0, 0.7076], ["S", "8j", 0.2353, 0.3335, 0.7072]], "relaxed_in": "r²SCAN+rVV10", "before_relaxation": {"source": "a calculated one from the Alexandria database", "space_group": "C2/m", "cell": {"a": 7.094, "b": 12.288, "c": 7.71, "beta": 107.87}, "sites": [["K", "2a", 0, 0, 0], ["K", "4g", 0, 0.3344, 0], ["Np", "4h", 0, 0.1668, 0.5], ["Pu", "2d", 0, 0.5, 0.5], ["S", "4i", 0.2295, 0, 0.6999], ["S", "8j", 0.2352, 0.3314, 0.7]]}}, "notes_on_the_results": {"notes": ["Through its 6 S, Np shares edges with 3 Np and 3 Pu. Through its 6 S, Pu shares edges with 6 Np. That count leaves out K.", "The magnetic order is undecided, since the lowest states are too close to rank with confidence.", "The band gap is indirect, from Γ to a point near k = (0.38, 0.45, −0.42). Both edges of the gap belong to the majority spin. The least direct gap within one spin lies at a point near k = (0.48, 0.36, −0.44). r²SCAN puts the filled 5f levels of neptunium and plutonium too high and the empty ones too low, so the real gap may be much wider than r²SCAN's. Here k is in the reciprocal axes of the conventional cell.", "Spin–orbit coupling changes the gap by at most a third, and on average narrows the direct gaps by under a third of the least one, so the bands are taken not to be inverted by it.", "A run with spin–orbit coupling can settle in several states, so it was started both afresh and from the saved density of a run without the coupling. The start from the density gives the values with the coupling, since it ended 13 meV per Np or Pu atom below the fresh start, which had a gap of 0.47 eV. These starts can't rule out a still lower state. Each run that read the density was on the DFT code, and its time includes a repeat of the run that saved it."]}, "run_times": {"relaxation_and_ground_state": ["The learned potential PET-OMat, first guess at the structure, which DFT may not use (12 atoms): 6 s on 4 vCPUs (AMD EPYC).", "r²SCAN+rVV10 single point (12 atoms, 32 k-points, spin-polarised): 3.5 min on 4 vCPUs (AMD EPYC).", "r²SCAN+rVV10 single point, 17 runs (spin-polarised): from 28 s (12 atoms, 63 k-points, light settings) to 11 min (48 atoms, 16 k-points, light settings) on 16 vCPUs (Intel Xeon), summing to 52 min.", "r²SCAN+rVV10 relaxation (12 atoms, 63 k-points, spin-polarised, 6 steps): 4.2 min on 16 vCPUs (Intel Xeon).", "r²SCAN+rVV10 single point with band energies, 4 runs (12 atoms, spin-polarised): from 91 s (36 k-points, bands at 20 k-points) to 8.0 min (162 k-points, bands at 137 k-points) on 16 vCPUs (Intel Xeon), summing to 21 min.", "r²SCAN+rVV10+SOC single point with band energies, 2 runs (12 atoms, 36 k-points): 4.5 min (bands at 20 k-points) and 7.1 min (with a search for the band edges over many further k-points) on 16 vCPUs.", "r²SCAN+rVV10+SOC single point with band energies, 2 runs (12 atoms, 36 k-points): 24 min (bands at 20 k-points) and 62 min (with a search for the band edges over many further k-points) on 4 vCPUs (Intel Xeon).", "Together these used 30 vCPU-hours."]}}